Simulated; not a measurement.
{"formula": "Cs2LiRhBr6", "space_group": "P-3m1", "property": "spin–orbit splittings at the band edges", "method": {"name": "r²SCAN with spin–orbit coupling", "program": "dft", "known_error": "In our tests on 11 semiconductors with no atom heavier than tellurium, r²SCAN's split-off energies were typically 5% under the measured ones (in Carrier and Wei, arXiv:cond-mat/0403409), while its gaps are usually too narrow, and its spin splittings have had only one test against measurement (Sakano et al., arXiv:1205.3005)."}, "notes": ["The bands, and so the gap, were made self-consistent with spin–orbit coupling, with no atom moved.", "The crystal has an inversion, which with time reversal keeps every level twofold, so no band's spins are split.", "The remaining notes are on the crystal's structure and ground state.", "In our tests on compounds of Rh, Ir, Pd, Pt or Au with oxygen or a halogen, the gap in r²SCAN+rVV10 was typically 30 to 50% narrower than HSE06's, which may itself be too wide."], "values": {"r²SCAN_gap_without_the_coupling_eV": 1.74, "r²SCAN_gap_with_the_coupling_eV": 1.7, "valence_top_at": "M", "conduction_bottom_at": "L", "valence_spin_splitting_meV": 0, "valence_spin_splitting_coefficient_α_eV_Å": 0, "conduction_spin_splitting_meV": 0, "conduction_spin_splitting_coefficient_α_eV_Å": 0}, "structure": {"cell": {"a": 7.434, "c": 6.305}, "sites": [["Cs", "2d", "1/3", "2/3", 0.2502], ["Li", "1a", 0, 0, 0], ["Rh", "1b", 0, 0, 0.5], ["Br", "6i", 0.1592, 0.8408, 0.7291]], "relaxed_in": "r²SCAN+rVV10", "starting_structure": "a calculated one, made by putting other elements into a structure from the Materials Project or the Crystallography Open Database and relaxing it with the learned potential PET-OMat"}, "ground_state": {"method": "r²SCAN+rVV10", "program": "dft", "energy_above_hull_meV_per_atom": 0, "magnetic_order": "none"}, "notes_on_the_results": {"notes": ["Without the coupling, neither edge is a threefold level that lies clear of the other bands, so no split-off energy is given."]}, "run_times": {"this_property": ["r²SCAN single point, 2 runs (10 atoms): 6 s (150 k-points) and 11 s (36 k-points) on 4 vCPUs.", "r²SCAN single point with band energies, 2 runs (10 atoms, 36 k-points): 8 s (bands at 41 k-points) and 10 s (bands at 38 k-points) on 4 vCPUs (AMD EPYC).", "r²SCAN+SOC single point with band energies (10 atoms, 36 k-points, with a search for the band edges over many further k-points): 5 s on 16 vCPUs (AMD EPYC).", "Together these used 3.7 vCPU-minutes."]}}